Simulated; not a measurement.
{"material": "amorphous Be₀.₈Y₀.₂O₁.₁ on GaAs", "family": "amorphous insulators on silicon, germanium and other cubic channels", "design": {"channel": "GaAs", "host": "Be", "guest": "Y", "share": 0.2, "nitrogen": 0}, "what": "one periodic stack of amorphous Be₀.₈Y₀.₂O₁.₁ and GaAs(001), with two interfaces", "formula": "Be64Ga48Y16As40O100", "method": "A stack is periodic, with two abrupt interfaces on GaAs(001), and has no native oxide, interlayer, hydrogen or fixed charge. Both of the channel's faces end in Ga. The insulator has just enough extra anions to take the electrons of the faces' cut bonds. The insulator was melted and quenched between the faces by the learned potential PET-MAD, with every mass set to 25 u, under restraints that keep the channel whole, its back bonds free of anions, the anions apart and the film unpolarised. Then r²SCAN relaxed it for up to about eight steps at one k-point, with the channel's inner planes held, and lined up the two sides by the potentials at their atoms. The insulator's edges are medians over 6 cells of the glass alone, which PET-MAD quenched and r²SCAN relaxed. They are from PBE0 with 1/ε∞ of exact exchange, in one snapshot of PET-MAD's zero-point and 300 K vibrations. The channel's edges are HSE06's at r²SCAN's lattice, with the valence edge raised as spin–orbit coupling raises r²SCAN's. The code is our DFT code, but for the channel's lattice and spin–orbit shift and the glass's ε∞, which are VASP's.", "check_against_measurements": {"summary": "This method failed its check, against internal photoemission from one group on 12 channels and photoemission from seven groups on silicon. Between channels, a change in the insulator's conduction edge over the channel's valence edge was 0.68 eV off (root mean square), where 0.5 was allowed and predicting no change gives 0.70. A change of insulator was 0.69 eV off for electrons, against 0.64, and 0.87 for holes, against 0.92. Without silica, both were about twice as far off as predicting no change. Against internal photoemission, the conduction edges of insulators other than silica lay 0.5 eV too low on silicon, on average, and 0.5 eV too high on germanium. Barriers for holes were 0.7 eV too high on average, and Al₂O₃'s and HfO₂'s on silicon 0.9 to 2.3 eV too high. Nine of the alloy channels weren't compared, SiGe among them. The channel's gap, which the barrier for electrons subtracts, is unchecked, as are the density, the permittivity and the bonds.", "properties": {}}, "caveats": ["The potential feels no long-range field, and it sets where the ions near the interface end up, and so the interface's dipole. Melting eight pairs again in r²SCAN moved their mean barriers by up to 0.7 eV, and the standard errors leave that out.", "A stack has a gap if r²SCAN gives it over 0.3 eV at its one k-point. The others are averaged in, and the mean is unsound if they are the majority.", "By our own rule, a cell is partly crystallised if its cations' strongest Bragg peak is over half a perfect crystal's. Glassy ones have 0.15 to 0.4 of it, and some lie between.", "The hybrid's gaps of these glasses can miss those of real films by about 2 eV either way. Silica's is 9.9 eV against a measured 8.9 (Afanas'ev and Stesmans, 2000)."], "this_stack": {"electron_barrier_ev": 3.085, "hole_barrier_ev": 2.908, "r2scan_gap_at_one_k_point_ev": 1.865}, "mean_of_all_stacks": {"electron_barrier_ev": 2.821, "hole_barrier_ev": 3.172, "percent_with_a_gap": 100.0}, "partly_crystallised": false, "strongest_bragg_peak_of_the_cations": 0.124, "mean_atom_of_the_channel_faces": {"bonds_to_insulator_anions": 2.062, "bonds_to_insulator_cations": 0.188, "bonds_along_the_face": 0.0, "share_with_under_four_bonds": 0.0}, "largest_force_left_ev_angstrom": 0.209, "quench_ps": 13.8, "structure_from_learned_potential": {"lattice_angstrom": [[11.336, 0.0, 0.0], [0.0, 11.336, 0.0], [0.0, 0.0, 31.297]], "sites_fractional": [["Ga", 0.0133, 0.9758, 0.4532], ["Ga", 0.2673, 0.2881, 0.457], ["Ga", 0.0007, 0.5052, 0.4564], ["Ga", 0.2819, 0.7627, 0.4483], ["Ga", 0.4941, 0.9909, 0.4492], ["Ga", 0.7883, 0.2828, 0.4535], ["Ga", 0.5026, 0.4761, 0.4749], ["Ga", 0.7682, 0.7981, 0.4506], ["As", 0.139, 0.398, 0.4082], ["As", 0.3698, 0.1338, 0.4113], ["As", 0.1392, 0.8717, 0.4052], ["As", 0.393, 0.6139, 0.4091], ["As", 0.6292, 0.3846, 0.4142], ["As", 0.893, 0.1278, 0.4117], ["As", 0.6352, 0.8953, 0.4017], ["As", 0.8744, 0.6346, 0.4121], ["Ga", 0.0108, 0.2586, 0.3645], ["Ga", 0.2553, 0.0084, 0.3616], ["Ga", 0.0017, 0.7482, 0.3629], ["Ga", 0.2613, 0.5124, 0.3608], ["Ga", 0.5039, 0.2532, 0.3653], ["Ga", 0.7639, 0.0157, 0.3607], ["Ga", 0.5048, 0.7517, 0.3628], ["Ga", 0.7514, 0.506, 0.3645], ["As", 0.125, 0.125, 0.3169], ["As", 0.375, 0.375, 0.3169], ["As", 0.125, 0.625, 0.3169], ["As", 0.375, 0.875, 0.3169], ["As", 0.625, 0.125, 0.3169], ["As", 0.875, 0.375, 0.3169], ["As", 0.625, 0.625, 0.3169], ["As", 0.875, 0.875, 0.3169], ["Ga", 0.0, 0.0, 0.2717], ["Ga", 0.25, 0.25, 0.2717], ["Ga", 0.0, 0.5, 0.2717], ["Ga", 0.25, 0.75, 0.2717], ["Ga", 0.5, 0.0, 0.2717], ["Ga", 0.75, 0.25, 0.2717], ["Ga", 0.5, 0.5, 0.2717], ["Ga", 0.75, 0.75, 0.2717], ["As", 0.125, 0.375, 0.2264], ["As", 0.375, 0.125, 0.2264], ["As", 0.125, 0.875, 0.2264], ["As", 0.375, 0.625, 0.2264], ["As", 0.625, 0.375, 0.2264], ["As", 0.875, 0.125, 0.2264], ["As", 0.625, 0.875, 0.2264], ["As", 0.875, 0.625, 0.2264], ["Ga", 0.0, 0.25, 0.1811], ["Ga", 0.25, 0.0, 0.1811], ["Ga", 0.0, 0.75, 0.1811], ["Ga", 0.25, 0.5, 0.1811], ["Ga", 0.5, 0.25, 0.1811], ["Ga", 0.75, 0.0, 0.1811], ["Ga", 0.5, 0.75, 0.1811], ["Ga", 0.75, 0.5, 0.1811], ["As", 0.125, 0.125, 0.1358], ["As", 0.375, 0.375, 0.1358], ["As", 0.125, 0.625, 0.1358], ["As", 0.375, 0.875, 0.1358], ["As", 0.625, 0.125, 0.1358], ["As", 0.875, 0.375, 0.1358], ["As", 0.625, 0.625, 0.1358], ["As", 0.875, 0.875, 0.1358], ["Ga", 0.0011, 0.9942, 0.0917], ["Ga", 0.2531, 0.2505, 0.0904], ["Ga", 0.9965, 0.4994, 0.0893], ["Ga", 0.2514, 0.7469, 0.0906], ["Ga", 0.5, 0.0003, 0.0907], ["Ga", 0.7515, 0.2536, 0.0915], ["Ga", 0.4983, 0.5008, 0.0903], ["Ga", 0.751, 0.7516, 0.0891], ["As", 0.1229, 0.3696, 0.0448], ["As", 0.3842, 0.13, 0.0451], ["As", 0.1173, 0.8588, 0.0454], ["As", 0.376, 0.6276, 0.042], ["As", 0.6284, 0.3816, 0.0468], ["As", 0.8773, 0.1229, 0.0501], ["As", 0.6204, 0.8756, 0.0431], ["As", 0.8725, 0.6259, 0.0421], ["Ga", 0.0199, 0.2146, 0.0028], ["Ga", 0.242, 0.9992, 0.0121], ["Ga", 0.0127, 0.7232, 0.9934], ["Ga", 0.2298, 0.5134, 0.0025], ["Ga", 0.5288, 0.2454, 0.9996], ["Ga", 0.7345, 0.024, 0.0049], ["Ga", 0.5076, 0.7455, 0.9947], ["Ga", 0.7239, 0.5226, 0.9979], ["O", 0.5018, 0.5849, 0.7726], ["O", 0.8858, 0.8854, 0.4779], ["O", 0.9678, 0.5254, 0.6526], ["Y", 0.565, 0.1936, 0.6296], ["O", 0.5928, 0.7848, 0.8026], ["Be", 0.4202, 0.0606, 0.6836], ["Y", 0.9142, 0.669, 0.8773], ["O", 0.4659, 0.8084, 0.9416], ["Be", 0.1378, 0.5347, 0.9312], ["O", 0.0506, 0.7624, 0.7071], ["O", 0.1536, 0.2114, 0.5821], ["O", 0.052, 0.7162, 0.5665], ["O", 0.4537, 0.9819, 0.574], ["O", 0.9294, 0.5156, 0.8207], ["O", 0.8536, 0.0004, 0.6448], ["O", 0.6506, 0.15, 0.9797], ["Be", 0.9858, 0.4367, 0.8605], ["O", 0.9274, 0.3605, 0.4735], ["Be", 0.6635, 0.307, 0.8392], ["O", 0.6128, 0.1711, 0.7443], ["Y", 0.6529, 0.6904, 0.738], ["Be", 0.8979, 0.3726, 0.9372], ["Be", 0.867, 0.522, 0.6878], ["O", 0.168, 0.1783, 0.6679], ["Be", 0.4947, 0.2782, 0.8082], ["Be", 0.2694, 0.2313, 0.7024], ["O", 0.6591, 0.0309, 0.8892], ["O", 0.0041, 0.2042, 0.7352], ["O", 0.7232, 0.5185, 0.7736], ["Be", 0.5656, 0.0873, 0.7884], ["O", 0.8766, 0.3711, 0.8877], ["O", 0.5485, 0.5914, 0.6799], ["Be", 0.443, 0.0761, 0.5391], ["Be", 0.3098, 0.179, 0.7803], ["O", 0.3422, 0.3674, 0.5739], ["Y", 0.6528, 0.6402, 0.5422], ["O", 0.148, 0.5848, 0.758], ["Be", 0.8088, 0.2374, 0.6148], ["O", 0.2543, 0.4615, 0.9445], ["Be", 0.7515, 0.4399, 0.9009], ["O", 0.9715, 0.761, 0.8211], ["Be", 0.5043, 0.8553, 0.5777], ["O", 0.7437, 0.5695, 0.8823], ["Be", 0.6021, 0.1687, 0.5167], ["O", 0.9469, 0.0068, 0.7914], ["Be", 0.7162, 0.8723, 0.7957], ["O", 0.328, 0.9587, 0.6817], ["O", 0.4605, 0.6279, 0.502], ["Be", 0.4099, 0.6135, 0.6732], ["O", 0.8939, 0.9124, 0.5655], ["Be", 0.3823, 0.9118, 0.9256], ["Be", 0.2613, 0.9091, 0.6428], ["O", 0.723, 0.2358, 0.5095], ["O", 0.5471, 0.0262, 0.6697], ["O", 0.0546, 0.5206, 0.894], ["Be", 0.6675, 0.3459, 0.544], ["O", 0.9419, 0.2574, 0.9548], ["O", 0.3129, 0.6269, 0.7043], ["Be", 0.1223, 0.8732, 0.725], ["O", 0.2325, 0.1495, 0.7429], ["O", 0.57, 0.3884, 0.7297], ["Be", 0.3671, 0.1131, 0.9], ["O", 0.0435, 0.5725, 0.508], ["O", 0.2351, 0.7377, 0.5046], ["Be", 0.8706, 0.0428, 0.8288], ["O", 0.5811, 0.1816, 0.8272], ["Be", 0.8083, 0.0962, 0.6728], ["O", 0.825, 0.9852, 0.9572], ["O", 0.7929, 0.4478, 0.9526], ["O", 0.9462, 0.2578, 0.6209], ["O", 0.4836, 0.1769, 0.9017], ["Be", 0.3292, 0.6945, 0.5999], ["O", 0.7425, 0.2103, 0.6608], ["O", 0.6563, 0.3281, 0.8911], ["O", 0.487, 0.8545, 0.729], ["O", 0.6146, 0.4506, 0.5193], ["Y", 0.2553, 0.9178, 0.551], ["Be", 0.2244, 0.331, 0.5927], ["O", 0.5544, 0.3985, 0.819], ["O", 0.131, 0.105, 0.9856], ["Be", 0.9484, 0.9227, 0.5222], ["O", 0.5389, 0.0641, 0.4988], ["Y", 0.059, 0.36, 0.6667], ["O", 0.9073, 0.7686, 0.6311], ["O", 0.4154, 0.2658, 0.7697], ["O", 0.2157, 0.3634, 0.7135], ["Be", 0.6874, 0.4265, 0.6244], ["O", 0.5498, 0.3877, 0.6433], ["Be", 0.502, 0.2529, 0.7296], ["Be", 0.5221, 0.5216, 0.628], ["O", 0.4953, 0.611, 0.8557], ["Be", 0.9624, 0.6363, 0.5408], ["Be", 0.5244, 0.8982, 0.7763], ["O", 0.8138, 0.8112, 0.7651], ["O", 0.6177, 0.7878, 0.5883], ["O", 0.415, 0.2003, 0.6883], ["O", 0.8199, 0.0676, 0.7215], ["Be", 0.1177, 0.1204, 0.7159], ["Be", 0.5093, 0.7458, 0.48], ["Be", 0.3511, 0.8729, 0.7201], ["Be", 0.8944, 0.2733, 0.8475], ["O", 0.9299, 0.4375, 0.7272], ["O", 0.7265, 0.3347, 0.5891], ["O", 0.7952, 0.9231, 0.8345], ["O", 0.4516, 0.0026, 0.7971], ["Be", 0.6965, 0.0657, 0.7403], ["O", 0.8399, 0.6715, 0.5548], ["O", 0.4759, 0.3461, 0.9573], ["Be", 0.5707, 0.9064, 0.6911], ["O", 0.2603, 0.6, 0.5623], ["Be", 0.0116, 0.2291, 0.581], ["Y", 0.7684, 0.3163, 0.7287], ["O", 0.2879, 0.9729, 0.9555], ["O", 0.9504, 0.2161, 0.5373], ["Be", 0.8196, 0.1872, 0.5426], ["O", 0.1485, 0.2536, 0.4977], ["Be", 0.8438, 0.8607, 0.9394], ["O", 0.7567, 0.8143, 0.9039], ["Be", 0.4194, 0.3182, 0.539], ["Be", 0.4837, 0.4758, 0.8539], ["Be", 0.9167, 0.7825, 0.5811], ["O", 0.0534, 0.9903, 0.7176], ["Y", 0.7791, 0.1586, 0.9219], ["O", 0.413, 0.3984, 0.8856], ["O", 0.6437, 0.7486, 0.4838], ["Be", 0.2152, 0.6862, 0.7328], ["O", 0.9452, 0.7709, 0.9434], ["Y", 0.0754, 0.675, 0.6402], ["Y", 0.2207, 0.3027, 0.8633], ["O", 0.2404, 0.8226, 0.7417], ["O", 0.1181, 0.6095, 0.9732], ["Y", 0.0755, 0.3644, 0.7706], ["O", 0.3818, 0.9823, 0.8817], ["Y", 0.3288, 0.4775, 0.7527], ["Y", 0.9613, 0.6436, 0.7631], ["Y", 0.883, 0.8692, 0.6953], ["O", 0.6411, 0.5479, 0.6038], ["O", 0.2005, 0.9954, 0.6112], ["Be", 0.8397, 0.0035, 0.5967], ["Be", 0.1495, 0.6513, 0.534], ["Be", 0.5894, 0.4722, 0.7748], ["O", 0.0336, 0.3136, 0.8389], ["Be", 0.2084, 0.0872, 0.9457], ["O", 0.2417, 0.3985, 0.8061], ["O", 0.6162, 0.6305, 0.9728], ["Be", 0.5669, 0.1122, 0.872], ["O", 0.8245, 0.6498, 0.7039], ["Be", 0.3749, 0.4085, 0.9335], ["Be", 0.3483, 0.6732, 0.5305], ["O", 0.3933, 0.5785, 0.6236], ["O", 0.787, 0.3256, 0.813], ["Y", 0.7266, 0.6968, 0.6374], ["O", 0.7427, 0.4502, 0.6734], ["O", 0.2501, 0.7784, 0.6275], ["O", 0.7778, 0.1198, 0.5815], ["O", 0.2517, 0.1738, 0.9142], ["Be", 0.3673, 0.0284, 0.8345], ["Be", 0.2009, 0.1758, 0.5342], ["O", 0.3082, 0.0995, 0.528], ["O", 0.6803, 0.8293, 0.6857], ["Y", 0.6079, 0.6901, 0.9052], ["O", 0.3969, 0.7701, 0.5639], ["O", 0.8656, 0.1437, 0.8598], ["Be", 0.9576, 0.0716, 0.7473], ["Be", 0.0124, 0.279, 0.5004], ["Be", 0.7291, 0.9253, 0.8769], ["Be", 0.1742, 0.1197, 0.6245], ["Be", 0.9055, 0.8707, 0.8022], ["Be", 0.5201, 0.3069, 0.909], ["O", 0.4213, 0.8489, 0.4683], ["O", 0.3928, 0.3559, 0.4897], ["O", 0.3005, 0.1494, 0.8292], ["O", 0.5226, 0.228, 0.5518], ["Be", 0.522, 0.6659, 0.812], ["O", 0.1822, 0.4358, 0.6186], ["Be", 0.2959, 0.4953, 0.5948], ["O", 0.0707, 0.9767, 0.5093], ["Be", 0.5982, 0.4545, 0.6864], ["Be", 0.8073, 0.4632, 0.8068], ["O", 0.6506, 0.978, 0.773]]}, "structure_after_r2scan": {"lattice_angstrom": [[11.336, 0.0, 0.0], [0.0, 11.336, 0.0], [0.0, 0.0, 31.297]], "sites_fractional": [["Ga", 0.0009, 0.969, 0.4518], ["Ga", 0.258, 0.2779, 0.4563], ["Ga", 0.9923, 0.4924, 0.456], ["Ga", 0.2772, 0.758, 0.4468], ["Ga", 0.4839, 0.9858, 0.4492], ["Ga", 0.7822, 0.2707, 0.4524], ["Ga", 0.4919, 0.4749, 0.4719], ["Ga", 0.7569, 0.7863, 0.4477], ["As", 0.1332, 0.3914, 0.408], ["As", 0.3653, 0.1302, 0.4106], ["As", 0.1345, 0.8689, 0.4052], ["As", 0.3884, 0.6092, 0.4083], ["As", 0.6273, 0.3792, 0.4135], ["As", 0.8898, 0.1227, 0.41], ["As", 0.6278, 0.8939, 0.4011], ["As", 0.8702, 0.6267, 0.4115], ["Ga", 0.0078, 0.2547, 0.3638], ["Ga", 0.2517, 0.0049, 0.3614], ["Ga", 0.9983, 0.7444, 0.3629], ["Ga", 0.2566, 0.5065, 0.3607], ["Ga", 0.5028, 0.2511, 0.3652], ["Ga", 0.7605, 0.0117, 0.3603], ["Ga", 0.5019, 0.7491, 0.3625], ["Ga", 0.7478, 0.5007, 0.3639], ["As", 0.125, 0.125, 0.3169], ["As", 0.375, 0.375, 0.3169], ["As", 0.125, 0.625, 0.3169], ["As", 0.375, 0.875, 0.3169], ["As", 0.625, 0.125, 0.3169], ["As", 0.875, 0.375, 0.3169], ["As", 0.625, 0.625, 0.3169], ["As", 0.875, 0.875, 0.3169], ["Ga", 0.0, 0.0, 0.2717], ["Ga", 0.25, 0.25, 0.2717], ["Ga", 0.0, 0.5, 0.2717], ["Ga", 0.25, 0.75, 0.2717], ["Ga", 0.5, 0.0, 0.2717], ["Ga", 0.75, 0.25, 0.2717], ["Ga", 0.5, 0.5, 0.2717], ["Ga", 0.75, 0.75, 0.2717], ["As", 0.125, 0.375, 0.2264], ["As", 0.375, 0.125, 0.2264], ["As", 0.125, 0.875, 0.2264], ["As", 0.375, 0.625, 0.2264], ["As", 0.625, 0.375, 0.2264], ["As", 0.875, 0.125, 0.2264], ["As", 0.625, 0.875, 0.2264], ["As", 0.875, 0.625, 0.2264], ["Ga", 0.0, 0.25, 0.1811], ["Ga", 0.25, 0.0, 0.1811], ["Ga", 0.0, 0.75, 0.1811], ["Ga", 0.25, 0.5, 0.1811], ["Ga", 0.5, 0.25, 0.1811], ["Ga", 0.75, 0.0, 0.1811], ["Ga", 0.5, 0.75, 0.1811], ["Ga", 0.75, 0.5, 0.1811], ["As", 0.125, 0.125, 0.1358], ["As", 0.375, 0.375, 0.1358], ["As", 0.125, 0.625, 0.1358], ["As", 0.375, 0.875, 0.1358], ["As", 0.625, 0.125, 0.1358], ["As", 0.875, 0.375, 0.1358], ["As", 0.625, 0.625, 0.1358], ["As", 0.875, 0.875, 0.1358], ["Ga", 0.0005, 0.9937, 0.0909], ["Ga", 0.2511, 0.2511, 0.0902], ["Ga", 0.9945, 0.5001, 0.0892], ["Ga", 0.2487, 0.7481, 0.0898], ["Ga", 0.499, 0.0003, 0.0907], ["Ga", 0.7499, 0.254, 0.0911], ["Ga", 0.4961, 0.5019, 0.0896], ["Ga", 0.7494, 0.7512, 0.0889], ["As", 0.1161, 0.3667, 0.0449], ["As", 0.38, 0.1279, 0.0452], ["As", 0.1113, 0.8554, 0.0437], ["As", 0.3699, 0.626, 0.0409], ["As", 0.6232, 0.379, 0.0462], ["As", 0.8722, 0.12, 0.0497], ["As", 0.6161, 0.8724, 0.0432], ["As", 0.866, 0.622, 0.0416], ["Ga", 0.0116, 0.2128, 0.0019], ["Ga", 0.2365, 0.9988, 0.0116], ["Ga", 0.0028, 0.7172, 0.9912], ["Ga", 0.22, 0.511, 0.0025], ["Ga", 0.5224, 0.2401, 0.9994], ["Ga", 0.7291, 0.0189, 0.0046], ["Ga", 0.5005, 0.7458, 0.9937], ["Ga", 0.7145, 0.52, 0.9966], ["O", 0.4785, 0.5688, 0.7735], ["O", 0.8709, 0.8793, 0.474], ["O", 0.9498, 0.5164, 0.6528], ["Y", 0.5665, 0.1621, 0.6193], ["O", 0.5661, 0.773, 0.8023], ["Be", 0.4111, 0.0511, 0.6862], ["Y", 0.8905, 0.6581, 0.8758], ["O", 0.4552, 0.8078, 0.9408], ["Be", 0.1263, 0.5189, 0.9311], ["O", 0.0181, 0.7536, 0.7034], ["O", 0.1422, 0.1942, 0.5816], ["O", 0.0503, 0.717, 0.5621], ["O", 0.4833, 0.9948, 0.5832], ["O", 0.9051, 0.5072, 0.8221], ["O", 0.8329, 0.9862, 0.6414], ["O", 0.6445, 0.1451, 0.9801], ["Be", 0.9644, 0.4218, 0.8587], ["O", 0.9237, 0.3463, 0.473], ["Be", 0.6429, 0.2926, 0.8382], ["O", 0.5899, 0.1643, 0.7444], ["Y", 0.6304, 0.6712, 0.7394], ["Be", 0.8843, 0.3644, 0.9358], ["Be", 0.848, 0.5057, 0.6883], ["O", 0.1443, 0.1631, 0.6697], ["Be", 0.4702, 0.2614, 0.8096], ["Be", 0.2451, 0.219, 0.7037], ["O", 0.6401, 0.0217, 0.891], ["O", 0.9613, 0.1878, 0.7316], ["O", 0.7, 0.5063, 0.7744], ["Be", 0.5463, 0.075, 0.7854], ["O", 0.8562, 0.3579, 0.8868], ["O", 0.5314, 0.5715, 0.6786], ["Be", 0.423, 0.0341, 0.5409], ["Be", 0.2821, 0.1818, 0.7834], ["O", 0.3278, 0.3578, 0.5703], ["Y", 0.6414, 0.6307, 0.5407], ["O", 0.1333, 0.5834, 0.7576], ["Be", 0.7973, 0.2311, 0.6125], ["O", 0.243, 0.4504, 0.9457], ["Be", 0.7323, 0.4281, 0.9006], ["O", 0.944, 0.7503, 0.8195], ["Be", 0.4961, 0.8533, 0.5813], ["O", 0.7219, 0.5581, 0.8826], ["Be", 0.5873, 0.1608, 0.514], ["O", 0.9184, 0.992, 0.7885], ["Be", 0.6875, 0.8636, 0.7923], ["O", 0.3251, 0.9456, 0.6776], ["O", 0.4519, 0.6286, 0.5037], ["Be", 0.3948, 0.597, 0.672], ["O", 0.8633, 0.9041, 0.5619], ["Be", 0.3719, 0.9138, 0.9241], ["Be", 0.2431, 0.8962, 0.6424], ["O", 0.7152, 0.2043, 0.5024], ["O", 0.5492, 0.0171, 0.6825], ["O", 0.0517, 0.4879, 0.8924], ["Be", 0.6332, 0.3439, 0.547], ["O", 0.9308, 0.2508, 0.9539], ["O", 0.3005, 0.615, 0.7039], ["Be", 0.0921, 0.8606, 0.7209], ["O", 0.1897, 0.1561, 0.7485], ["O", 0.5484, 0.3761, 0.729], ["Be", 0.3361, 0.1173, 0.8874], ["O", 0.0367, 0.5635, 0.5069], ["O", 0.226, 0.7279, 0.5022], ["Be", 0.8432, 0.0311, 0.8258], ["O", 0.5611, 0.1641, 0.8264], ["Be", 0.7929, 0.0825, 0.6703], ["O", 0.8132, 0.9752, 0.9561], ["O", 0.7806, 0.4406, 0.9517], ["O", 0.9342, 0.2462, 0.6177], ["O", 0.4591, 0.1676, 0.8996], ["Be", 0.3134, 0.6868, 0.5995], ["O", 0.731, 0.1974, 0.6578], ["O", 0.6379, 0.3152, 0.8904], ["O", 0.4602, 0.8293, 0.7285], ["O", 0.6051, 0.4465, 0.5157], ["Y", 0.1875, 0.8819, 0.5533], ["Be", 0.2106, 0.3174, 0.5888], ["O", 0.5334, 0.3822, 0.8189], ["O", 0.1267, 0.1066, 0.9861], ["Be", 0.9208, 0.9137, 0.519], ["O", 0.514, 0.0543, 0.5017], ["Y", 0.0443, 0.3536, 0.6629], ["O", 0.8729, 0.7528, 0.6271], ["O", 0.3918, 0.2581, 0.7702], ["O", 0.1943, 0.3549, 0.7109], ["Be", 0.6681, 0.408, 0.6237], ["O", 0.5338, 0.3658, 0.641], ["Be", 0.478, 0.2427, 0.7297], ["Be", 0.501, 0.4983, 0.6253], ["O", 0.4752, 0.5982, 0.8559], ["Be", 0.9574, 0.6396, 0.5367], ["Be", 0.497, 0.8838, 0.7741], ["O", 0.7859, 0.797, 0.7635], ["O", 0.6027, 0.7713, 0.5887], ["O", 0.3863, 0.1835, 0.6926], ["O", 0.7855, 0.0465, 0.7177], ["Be", 0.0857, 0.1093, 0.7156], ["Be", 0.502, 0.7415, 0.4794], ["Be", 0.3302, 0.8577, 0.7163], ["Be", 0.8722, 0.2595, 0.8456], ["O", 0.9121, 0.4235, 0.7273], ["O", 0.7151, 0.3258, 0.5872], ["O", 0.7628, 0.9156, 0.8313], ["O", 0.425, 0.9918, 0.7925], ["Be", 0.6434, 0.0471, 0.726], ["O", 0.8315, 0.6661, 0.5488], ["O", 0.4661, 0.3373, 0.9568], ["Be", 0.5475, 0.8833, 0.6939], ["O", 0.2534, 0.5947, 0.5605], ["Be", 0.0001, 0.2129, 0.5785], ["Y", 0.7523, 0.2926, 0.7277], ["O", 0.2801, 0.9742, 0.9549], ["O", 0.9386, 0.1963, 0.5351], ["Be", 0.8041, 0.1716, 0.5387], ["O", 0.1442, 0.2288, 0.4975], ["Be", 0.8286, 0.8502, 0.9377], ["O", 0.7418, 0.805, 0.9016], ["Be", 0.4117, 0.32, 0.5355], ["Be", 0.4663, 0.4632, 0.8537], ["Be", 0.8681, 0.7756, 0.5783], ["O", 0.0262, 0.9795, 0.7157], ["Y", 0.767, 0.1494, 0.9213], ["O", 0.394, 0.389, 0.8856], ["O", 0.6359, 0.7388, 0.4823], ["Be", 0.2038, 0.6756, 0.7311], ["O", 0.9292, 0.7584, 0.9415], ["Y", 0.0456, 0.6706, 0.6376], ["Y", 0.1911, 0.316, 0.8666], ["O", 0.2139, 0.8141, 0.7349], ["O", 0.1057, 0.6004, 0.9716], ["Y", 0.056, 0.3291, 0.7676], ["O", 0.3619, 0.9742, 0.8783], ["Y", 0.306, 0.4654, 0.7524], ["Y", 0.9438, 0.6278, 0.762], ["Y", 0.8493, 0.8541, 0.6933], ["O", 0.6189, 0.5281, 0.6006], ["O", 0.168, 0.978, 0.6139], ["Be", 0.8153, 0.9948, 0.594], ["Be", 0.1438, 0.637, 0.5306], ["Be", 0.5674, 0.4553, 0.7743], ["O", 0.0085, 0.3002, 0.8362], ["Be", 0.2008, 0.0873, 0.9451], ["O", 0.2163, 0.3798, 0.8042], ["O", 0.6079, 0.6297, 0.972], ["Be", 0.546, 0.0994, 0.8723], ["O", 0.8027, 0.6327, 0.7039], ["Be", 0.3629, 0.3981, 0.934], ["Be", 0.3408, 0.6768, 0.5303], ["O", 0.3761, 0.5651, 0.6224], ["O", 0.7663, 0.3127, 0.812], ["Y", 0.699, 0.6669, 0.64], ["O", 0.725, 0.4347, 0.672], ["O", 0.2275, 0.7647, 0.6272], ["O", 0.7545, 0.1124, 0.5794], ["O", 0.2259, 0.1724, 0.9107], ["Be", 0.3488, 0.0162, 0.8314], ["Be", 0.1918, 0.1456, 0.5346], ["O", 0.2879, 0.0518, 0.5338], ["O", 0.652, 0.805, 0.6845], ["Y", 0.5885, 0.683, 0.9038], ["O", 0.3769, 0.7806, 0.5655], ["O", 0.8458, 0.1298, 0.8579], ["Be", 0.9211, 0.0534, 0.744], ["Be", 0.0063, 0.2589, 0.499], ["Be", 0.7073, 0.9168, 0.8756], ["Be", 0.1515, 0.1052, 0.626], ["Be", 0.8758, 0.8572, 0.7997], ["Be", 0.5025, 0.2939, 0.9082], ["O", 0.4153, 0.8418, 0.466], ["O", 0.3822, 0.3529, 0.4871], ["O", 0.2918, 0.1462, 0.8325], ["O", 0.5262, 0.2453, 0.5476], ["Be", 0.4978, 0.6526, 0.8121], ["O", 0.1648, 0.4228, 0.6138], ["Be", 0.2797, 0.4851, 0.592], ["O", 0.0476, 0.9637, 0.5097], ["Be", 0.5784, 0.4339, 0.685], ["Be", 0.7857, 0.4507, 0.8064], ["O", 0.6191, 0.9612, 0.7664]]}, "definitions": "The barrier for holes is the channel's valence edge less the insulator's, and that for electrons is the insulator's conduction edge less the channel's. By our own rule, the glass's valence edge passes over one filled level for every 20 anions, which in oxides usually puts it 0.2 to 0.7 eV under the highest, and with nitrogen can put it further. Its conduction edge passes over up to as many empty levels that are spread over fewer than ten atoms.", "run_times": ["r²SCAN and HSE06 on the channel's crystal in our DFT code (8 atoms): 46 s on 16 vCPUs (Intel Xeon).", "melt, quench and vibrations of the glass with PET-MAD, 6 runs (126 atoms): 1,318 to 4,659 s each on 4 vCPUs (AMD EPYC, Intel Xeon).", "r²SCAN relaxation of the glass in our DFT code, 6 runs (126 atoms): 101 to 212 s each on 16 vCPUs (AMD EPYC, Intel Xeon).", "levels of the glass in our DFT code, once with HSE06 and twice with dielectric-dependent PBE0, 6 runs (126 atoms): 163 to 293 s each on 16 vCPUs (AMD EPYC, Intel Xeon).", "melt and quench of the insulator on the channel with PET-MAD, 10 runs (268 atoms): 746 to 2,646 s each on 16 vCPUs (AMD EPYC, Intel Xeon).", "r²SCAN relaxation of the stack in our DFT code, 10 runs (268 atoms): 151 to 415 s each on 16 vCPUs (AMD EPYC, Intel Xeon)."]}